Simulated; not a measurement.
{"formula": "DyRu4B4", "space_group": "I4_1/acd", "property": "electron–phonon coupling and superconductivity", "method": {"name": "Harmonic phonons and their coupling to the electrons by linear response in PBEsol, without spin–orbit coupling, and then the isotropic Eliashberg equations, with an assumed μ* of 0.13, the conventional value (arXiv:cond-mat/9604124), which we take at the phonons' root mean square energy", "program": "our DFT code", "known_error": "In our tests on 33 superconductors, which were without spin–orbit coupling, it missed the measured transition temperatures by a factor of about two on average, and 19 values of λ that are inferred from experiment by a factor of 1.4, but no crystal in those tests has 4f moments."}, "notes": ["The mesh of phonons stands for a supercell 15 Å wide. The electrons' smearing of 0.4 eV, with which the phonons were calculated, can hide a weak charge-density wave. For the sums over the Fermi surface, the phonons and their coupling were interpolated onto a much denser mesh.", "Our own script gets the gap at 0 K, which is Δ and not 2Δ, from the isotropic transition by Mitrović's fit, the coherence length from that gap, and the penetration depth from λ and the plasma energy, as means over directions for a crystal without defects.", "It's in PBEsol since our DFT code's linear response in r²SCAN, as we've set it up, could have outlasted the time that we give a run.", "The remaining notes are on the crystal's structure and ground state.", "Dy is calculated as trivalent, with its 4f electrons held in the core, so their moment and levels are left out. Its PAW file is pslibrary's, regenerated with an added f projector that was set by agreement with VASP."], "caution": "Some of these results are doubtful; see the notes after them.", "values": {"electron_phonon_coupling_lambda": 0.72, "lambda_by_the_element_that_moves": {"Dy": 0.14, "Ru": 0.39, "B": 0.19}, "three_lowest_branches_share_of_lambda_percent": 5, "most_strongly_coupled_share_of_the_zone_that_gives_half_of_lambda_percent": 49, "superconducting_temperature_without_4f_moments_K": 6.7, "superconducting_temperature_at_other_mu_star_without_4f_moments_K": {"0.10": 9.0, "0.16": 4.8}, "superconducting_temperature_anisotropic_without_4f_moments_K": 8.3, "superconducting_temperature_by_mcmillans_formula_without_4f_moments_K": 7.7, "superconducting_temperature_by_allen_and_dynes_formula_without_4f_moments_K": 8.0, "superconducting_gap_without_4f_moments_meV": 1.0, "gap_spread_without_4f_moments_percent": 32, "london_penetration_depth_without_4f_moments_nm": 110, "coherence_length_without_4f_moments_nm": 19, "sommerfeld_coefficient_with_phonon_enhancement_mJ_per_K2_per_mol_of_formula_units": 32, "states_of_both_spins_at_fermi_level_per_eV_per_atom": 0.87, "plasma_energy_eV": 2.3, "root_mean_square_fermi_speed_1e6_m_per_s": 0.16, "coupling_weighted_logarithmic_mean_phonon_energy_meV": 23, "coupling_weighted_root_mean_square_phonon_energy_meV": 35, "lambda_times_mean_square_phonon_energy_meV2": 900, "phonon_energy_below_which_half_of_lambda_lies_meV": 21, "highest_phonon_energy_meV": 98}, "structure": {"origin_choice": 2, "cell": {"a": 7.441, "c": 14.978}, "sites": [["Dy", "8b", 0, 0.25, 0.125], ["Ru", "32g", 0.1153, 0.1018, 0.4366], ["B", "32g", 0.1411, 0.0828, 0.2936]], "relaxed_in": "r²SCAN", "starting_structure": "a calculated one from the Materials Project"}, "ground_state": {"method": "r²SCAN", "program": "our DFT code", "energy_above_hull_meV_per_atom": 0, "magnetic_order_without_4f_moments": "none"}, "notes_on_the_results": {"notes": ["The values aren't for the structure given, but for the one to which it relaxes again in PBEsol, where its volume is 1.5% smaller.", "The density of states is averaged over much less than 0.1 eV, and a mean over that range differs from it.", "The anisotropic transition temperature is from equations that let the gap vary over the Fermi surface, and follow the density of states away from the Fermi level. At a quarter of that temperature, the middle 90% of the states at the Fermi level have gaps of 1.06 to 1.47 meV, a spread of 32% of their mean.", "With an eighth of the points on the mesh for the Fermi surface, λ comes out within 1%, and the transition within 0.1 K. The full mesh's density of states is within 3% of the converged one. The phonons' own mesh wasn't refined. The phonons were calculated directly at none of the wavevectors that would double the primitive cell, so an instability there could be missed.", "The Fermi level lies on a narrow peak, where the density of states is 35% above its mean over about 0.2 eV either way. The smeared phonons don't feel that peak, and scattering would wash it out, so λ may be too high. Spin fluctuations are left out, and if they are strong here they would lower the transition, or remove it. The 4f moments of Dy, which would break the pairs and could remove any transition, are left out."]}, "run_times": {"this_property": ["Our DFT code, PBEsol single point (36 atoms, 3×3×3 k-mesh): 12 s on 4 vCPUs (Intel Xeon).", "Our DFT code, PBEsol single point (36 atoms, 245 k-points): 20 s on 16 vCPUs (Intel Xeon).", "Our DFT code, PBEsol relaxation (36 atoms, 5×5×5 k-mesh, 6 steps): 71 s on 16 vCPUs (Intel Xeon).", "Our DFT code, PBEsol DFPT electron–phonon coupling with its ground state, Boltzmann resistivity and Eliashberg equations (36 atoms, 72 k-points, 9-point q-mesh, 1,944-point fine k- and q-mesh): 2.0 h on 60 vCPUs (Intel Xeon).", "Together these used 121 vCPU-hours."]}}